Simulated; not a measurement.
{"step": "CCHC* → CCC* + H*", "face": "TiSi(210)", "about": "Part of a network of reactions for the thermal atomic layer deposition of TiSi on itself. The slab was cut from the crystal at rev-vdW-DF2's lattice (a = 6.520, b = 3.632, c = 4.994 Å), and is 8.2 Å thick, with its lowest 56% of atoms held and Si outermost. In rev-vdW-DF2 it had the lowest surface energy of 38 endings of 9 low-index faces that aren't polar, each in its smallest cell, at chemical potentials midway between those of the film's equilibria with its two neighbouring solids. In rev-vdW-DF2's tests of this slab with Cl, CO and an adatom, a finer k-mesh than the energies' moved an energy of adsorption by up to 0.005 eV (0.3%), a wider cell (where the site was the same) by 0.006 eV (0.4%), and more held layers by 0.03 eV (1.6%), where the percentages are of those energies' mean size.", "method": "Plane-wave PAW DFT in our DFT code. rev-vdW-DF2 made the structures and vibrations, from starts that learned potentials proposed, and r²SCAN+rVV10, optB88-vdW and RPBE are single points on those structures. optB88-vdW is close kin to rev-vdW-DF2, so their agreement shows little, and RPBE has no dispersion, so it binds large fragments too weakly. A star marks what is adsorbed. Each fragment is alone in its cell on a clean face, where a film that grows is crowded and rough. Energies are electronic, with no zero-point energy unless they say so. The slab is Ti32Si32, with its lowest 36 atoms held, in a cell of 0.97 nm² by 22.5 Å, with a dipole correction. Its k-mesh is 2×2 shifted for structures and 3×3 shifted for energies, which are extrapolated from a Gaussian smearing of 0.2 eV. Each energy had a search for lower electronic states. rev-vdW-DF2's also tested for a magnet, and the other methods have spin only where it found one. Wavenumbers are with the slab held still, so by the reduced mass the stretch of a bond to one of its atoms is too low, by up to about half where that atom is much the lighter. Reactants and products are each at their lowest found, and apart, from runs that aren't among those timed here. Atoms count as bonded within 1.22 times the sum of their covalent radii plus 0.1 Å, and hollows of different stacking aren't told apart.", "search": "The learned potential PET-MAD began 18 scans and 40 guesses with the bonds half made, and refined the lowest, which it also tried at 24 other places. Another learned potential climbed from 32 copies of the lowest tops. DFT tried 4 of the lowest paths, and a lower one may exist. Moves between sites and conformers are taken to be faster than the step. One calculator jumped between all these structures, which is the likely cause of any warning on its trajectory's energy.", "known_errors": ["Against 15 barriers of small molecules on Ru, Rh, Ir and NiAl, derived from measurements (three are those of functionals that match molecular beams, one of them RPBE), the mean absolute error was 0.41 eV (46% of the mean size) in rev-vdW-DF2, 0.50 (55%) in r²SCAN+rVV10, 0.35 (39%) in optB88-vdW and 0.16 (18%) in RPBE. On average rev-vdW-DF2 put the 7 from the gas 0.56 eV (77%) too low, the 5 splittings on the surface 0.29 eV (31%) too low and the 3 recombinations 0.28 eV (22%) too high. In rev-vdW-DF2, 29 differences between them of over 0.2 eV (0.87 on average) were 58% off, and 86% had the right sign. So rev-vdW-DF2 missed our pass mark (0.2 eV and 25%, with differences under 50% off and 85% right in sign). RPBE met it. Trends between faces are barely tested. No measured case had a halogen, a precursor or a large ligand, or was on Mo or a silicide.", "A random 162 steps were searched again on PET-MAD alone, about three times as hard and from another seed. In rev-vdW-DF2 its top was over 0.1 eV lower (about 14% of a typical barrier) in 24, and that much higher in 11. Only 10 of the lower ones were converged saddles that lead to the products, and those were at most 0.5 eV lower.", "As a test of the program alone, VASP made r²SCAN+rVV10 single points on the same structures for 1099 steps of smaller fragments without spin. Its barriers differed from our DFT code's by a mean 0.004 eV (0.6% of their mean size), and by at most 0.03."], "outcome": "The top is a saddle that was converged on DFT's forces, with a negative curvature along its mode. DFT relaxations from its two sides gave the structures before and after it. Those could stop at 0.05 eV/Å, so either may be a shelf and no true minimum.", "top_above_the_reactants_eV": {"rev-vdW-DF2": 1.59, "r²SCAN+rVV10": 1.68, "optB88-vdW": 1.61, "RPBE": 1.66, "range": "0.09 eV, 6% of their mean size (0.09 eV without RPBE)"}, "reaction_energy_eV": {"rev-vdW-DF2": 0.56, "r²SCAN+rVV10": 0.58, "optB88-vdW": 0.53, "RPBE": 0.65, "range": "0.12 eV, 21% of their mean size (0.05 eV without RPBE)", "signs": "agree"}, "rates": {"about": "By transition-state theory, at kT/h over the highest in free energy of the top and the two sides, with no tunnelling, diffusion or count of equivalent paths. Where two fragments meet, a constant is per site, and is to be multiplied by both coverages. The adsorbate's atoms vibrate harmonically on a rigid slab, with imaginary modes and those under 50 cm⁻¹ raised to that, which understates the entropy of what is loosely bound.", "°C": [200, 300, 400], "forward": {"rev-vdW-DF2_zero_point_change_to_the_top_eV": -0.16, "rev-vdW-DF2_prefactor_over_the_top_at_300_°C_per_s": "8.4e+12", "log10_rate_constant_per_s": {"rev-vdW-DF2": [-2.4, 0.4, 2.3], "r²SCAN+rVV10": [-3.3, -0.4, 1.6], "optB88-vdW": [-2.5, 0.2, 2.2], "RPBE": [-3.1, -0.3, 1.7], "range": [0.9, 0.8, 0.7], "range_without_RPBE": [0.9, 0.8, 0.7]}}, "backward": {"rev-vdW-DF2_zero_point_change_to_the_top_eV": -0.05, "rev-vdW-DF2_prefactor_over_the_top_at_300_°C_per_s": "8.6e+12", "log10_rate_constant_per_s": {"rev-vdW-DF2": [2.4, 4.3, 5.6], "r²SCAN+rVV10": [1.7, 3.7, 5.1], "optB88-vdW": [1.9, 3.8, 5.2], "RPBE": [2.6, 4.4, 5.7], "range": [0.9, 0.7, 0.6], "range_without_RPBE": [0.7, 0.6, 0.5]}}}, "in_rev-vdW-DF2": {"apart": {"CCHC*": "C to 1 Si and 2 Ti (×2); C to 1 Ti", "CCC*": "C to 1 Si and 2 Ti (×2); C to 1 Ti", "H*": "H to 1 Si and 2 Ti"}, "along_the_path": {"before": {"eV_against_the_top_on_the_structures_mesh": -1.48, "parting_C2–H3_Å": 1.1, "bonded": "C to 1 Si and 2 Ti (×2); C to 1 Ti"}, "top": {"eV_against_the_top_on_the_structures_mesh": 0.0, "parting_C2–H3_Å": 1.52, "bonded": "C to 1 Si and 2 Ti (×2); C to 1 Ti; H to 1 Ti"}, "after": {"eV_against_the_top_on_the_structures_mesh": -0.82, "parting_C2–H3_Å": 2.53, "bonded": "C to 1 Si and 2 Ti (×2); C to 1 Ti; H to 1 Si and 2 Ti"}}, "at_the_top": {"bonds_to_the_slab_Å": {"C1–Ti(s)": [2.0, 2.28], "C1–Si(s)": [2.18], "C2–Ti(s)": [2.1], "H3–Ti(s)": [1.94], "C4–Si(s)": [1.94], "C4–Ti(s)": [2.05, 2.32]}, "own_bonds_Å": {"C1–C2": 1.38, "C2–C4": 1.38}, "bader_charge_e": -2.44, "bader_charges_e": {"C1": -0.87, "C2": -0.29, "H3": -0.17, "C4": -1.11}, "work_function_eV": {"clean": 4.59, "with_it": 4.81}, "d_band_centre_of_the_bonded_atoms_when_clean_eV": 1.03, "largest_move_of_a_slab_atom_Å": 0.29, "wavenumbers_cm-1": "1226i 198 349 379 426 462 582 606 859 1120 1208 1387", "structure_Å": "C1 0.00 0.00 0.80; C2 -1.32 -0.10 1.18; H3 -1.57 -1.57 0.87; C4 -2.51 0.52 0.86; Si(s) 0.11 1.59 -0.68; Ti(s) -1.44 -0.66 -0.84; Ti(s) 1.65 -0.37 -0.25; Ti(s) -4.21 0.75 -0.26; Si(s) -2.14 2.26 0.10"}}, "run_times": ["a search for a fragment's poses with the learned potential PET-MAD (68 atoms): 409 s on 16 vCPUs (AMD EPYC).", "a search for a step's saddles with the learned potential PET-MAD (68 atoms): 542 s on 16 vCPUs (Intel Xeon).", "rev-vdW-DF2 search for a saddle and its ends in our DFT code, with the learned potential PET-MAD choosing the steps, 2 runs (68 atoms): 340 to 444 s each on 16 vCPUs (AMD EPYC).", "rev-vdW-DF2 relaxation of a slab in our DFT code (64 atoms): 52 s on 16 vCPUs (Intel Xeon).", "rev-vdW-DF2 single point on a slab in our DFT code, with a search for lower electronic states, 3 runs (64 to 68 atoms): 15 to 313 s each on 16 vCPUs (AMD EPYC, Intel Xeon).", "r²SCAN+rVV10 single point on a slab in our DFT code, with a search for lower electronic states, 2 runs (64 to 68 atoms): 94 to 273 s each on 16 vCPUs (AMD EPYC, Intel Xeon).", "optB88-vdW single point on a slab in our DFT code, with a search for lower electronic states, 2 runs (64 to 68 atoms): 37 to 47 s each on 16 vCPUs (Intel Xeon).", "RPBE single point on a slab in our DFT code, with a search for lower electronic states, 2 runs (64 to 68 atoms): 44 to 58 s each on 16 vCPUs (Intel Xeon).", "searches for saddles and their ends with a learned potential, and not DFT (68 atoms): 15 s on one shared H100.", "rev-vdW-DF2 force constants of an adsorbate by finite differences in our DFT code (68 atoms): 503 s on 16 vCPUs (Intel Xeon)."]}